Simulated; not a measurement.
{"formula": "Hf3MnAl3Ge2", "space_group": "P-62m", "property": "magnetic ordering temperature, exchange couplings and magnons", "method": {"name": "r²SCAN linear response, with a classical Monte Carlo", "program": "The DFT code and UppASD 6.0.2"}, "notes": ["The spins are turned slightly, with all the electrons free to relax, and the energy is mapped on E = −Σ J e·e over pairs of unit vectors, so a positive J favours parallel spins.", "The Curie–Weiss temperature is much rougher than an ordering temperature, and can have the wrong sign where couplings compete.", "A coupling's neighbours are the number of such pairs that an atom of its first site has, on average.", "The values leave out spin–orbit coupling.", "The remaining notes are on the crystal's structure and ground state.", "r²SCAN can give a metal moments that are too large, or that the real one lacks, and can choose the wrong order."], "caution": "Some of these results are doubtful; see the notes after them.", "structure": {"cell": {"a": 6.6, "c": 3.973}, "sites": [["Hf", "3f", 0.399, 0, 0], ["Mn", "1a", 0, 0, 0], ["Al", "3g", 0.7691, 0, 0.5], ["Ge", "2d", "1/3", "2/3", 0.5]], "relaxed_in": "r²SCAN", "starting_structure": "a calculated one from the Alexandria database"}, "values": {"neel_temperature_K": 73, "mean_field_temperature_K": 171, "curie_weiss_temperature_K": -162, "model_keeps_the_order": true, "magnon_bandwidth_meV": 195, "fastest_magnon_speed_km_per_s": 100, "mean_spins_with_what_they_induce_μB": {"Mn": 0.52}, "chief_couplings": [{"pair": "Mn–Mn", "distance_Å": 3.97, "neighbours": 2, "spins": "opposed", "J_meV": -17.6}, {"pair": "Mn–Mn", "distance_Å": 6.6, "neighbours": 6, "spins": "67% opposed", "J_meV": -1.9}, {"pair": "Mn–Mn", "distance_Å": 7.7, "neighbours": 8, "spins": "parallel", "J_meV": -0.15}, {"pair": "Mn–Mn", "distance_Å": 7.7, "neighbours": 4, "spins": "opposed", "J_meV": 0.06}, {"pair": "Mn–Mn", "distance_Å": 7.95, "neighbours": 2, "spins": "parallel", "J_meV": 1.5}]}, "ground_state": {"method": "r²SCAN", "program": "dft", "energy_above_hull_meV_per_atom": 60, "magnetic_order": "antiferromagnetic", "kind_of_order_is_decided_in_this_method": false}, "notes_on_the_results": {"notes": ["The state that began with all its spins parallel has lost its moments, and lies 2.8 meV per spin above this order in r²SCAN, which is far less than parallel spins do in the model. So its spins don't follow the model, and none of these values can be relied on.", "In this calculation it is a metal. The moment on Hf (0.10 μB) counts as induced, and not as a spin. Induced moments are by Hirshfeld's partitioning.", "All of one atom's couplings add up to: Mn +43.9 meV. In such a sum each counts as positive where it favours this order. The model fades them out between 12 and 24 Å, and each sum is of the faded ones, though the chief couplings are given whole. In the model, parallel spins lie 43 meV per spin above this order, with the structure held.", "In the model this order is stable against every small turn, so no spiral, canting or other order lies lower. But the DFT code, with all the couplings that its k-mesh gives and none faded out, warned that the order is unstable. So it is doubtful that the order holds, though the model keeps it.", "Moments this small change their size as they turn, which the model leaves out, so the temperatures may be wrong by a factor of two or more.", "The magnons are from linear spin-wave theory without anisotropy. The long waves' speed in the slowest direction couldn't be settled. The higher magnons would be broadened by the electrons' spin flips. The model holds these small moments at a fixed size, so its magnons may be far off.", "The response is on a k-mesh of 384 points, with a smearing of 0.1 eV.", "A metal's distant couplings converge slowly. In our test on 142 metals of up to 16 atoms, by the force theorem, a k-mesh 1.5 times as fine, with the couplings faded out by 36 Å, changed the mean-field temperature by a median 1%. It changed those stiffnesses and magnon speeds that we would give as values by a median 3%, and one in ten by over 14%, and it reversed the order's stability against small turns in 9 of the metals.", "The remaining notes are on the crystal's structure and ground state.", "The magnetic order is undecided, since the lowest states are too close to rank with confidence."]}, "run_times": {"this_property": ["r²SCAN single point (18 atoms, 48 k-points, spin-polarised, light settings): 43 s on 4 vCPUs (AMD EPYC).", "r²SCAN single point with exchange couplings (18 atoms, 384 k-points, spin-polarised): 19 min on 16 vCPUs (Intel Xeon).", "UppASD, classical Heisenberg Monte Carlo temperature scan with the model's ground state and spin waves (2 spins and 390 couplings per cell, supercells of some thousands of spins): 3.3 min on 2 vCPUs (AMD EPYC).", "Together these used 5.3 vCPU-hours."]}}